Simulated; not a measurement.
{"formula": "Nb2RuIr", "space_group": "P4/mmm", "property": "Bader charges", "method": {"name": "r²SCAN, with Bader's analysis of the density", "program": "our DFT code", "known_error": "In our tests on over 100 crystals, our DFT code's and VASP's mean charges of an element differed by 0.01 e in the median, and by about 0.3 e at most, in perchlorates, where our DFT code's match a calculation with all the electrons."}, "notes": ["A Bader charge is not an oxidation state: in a salt it's usually smaller, and in an alloy it also counts how the atoms share the space.", "Our own script averages the atoms' charges, and gives any maximum of the density on a bond between two like atoms of a non-metal or metalloid to those atoms.", "Electrons between the atoms, as in an electride, count as an atom's unless the density has a maximum there.", "The values leave out spin–orbit coupling."], "values": {"mean_charges_e": {"Nb": 1.18, "Ru": -0.84, "Ir": -1.53}, "mean_basin_volumes_Å3": {"Nb": 13.0, "Ru": 17.3, "Ir": 20.1}}, "structure": {"cell": {"a": 4.142, "c": 3.693}, "sites": [["Nb", "2e", 0, 0.5, 0.5], ["Ru", "1a", 0, 0, 0], ["Ir", "1c", 0.5, 0.5, 0]], "relaxed_in": "r²SCAN", "starting_structure": "a calculated one from the Alexandria database"}, "ground_state": {"method": "r²SCAN", "program": "our DFT code", "energy_above_hull_meV_per_atom": 83, "magnetic_order": "none"}, "run_times": {"this_property": ["Our DFT code, r²SCAN single point with Bader charges (4 atoms, 3,380 k-points): 24 s on 4 vCPUs (AMD EPYC)."]}}